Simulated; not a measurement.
{"formula": "Ba2BiCl", "space_group": "R-3m", "property": "electric field gradients and quadrupole couplings", "method": {"name": "r²SCAN+rVV10", "program": "dft", "known_error": "In our tests on 74 crystals, 83 quadrupole couplings of various elements lay typically 10% from the measured ones, and within 25% four times in five, though small ones can be far off."}, "notes": ["The gradients are for atoms at rest. Vzz is the tensor's principal value of largest size. A coupling is the size of eQVzz/h, for the isotope's tabulated quadrupole moment Q (Stone, IAEA, INDC(NDS)-0833, 2021, and for Bi arXiv:2503.19488). The gradients are calculated with harder PAW data than usual, which can change the gradients at elements other than Bi by about a tenth.", "Spin–orbit coupling is left out, which can move the gradients at and beside Bi. In our tests it moved some heavy elements' by next to nothing, and Bi's in Bi₂Se₃ by over half.", "The remaining notes are on the crystal's structure and ground state.", "Without spin–orbit coupling, the gap in r²SCAN+rVV10 of a compound of Pb, Bi or Po can be far wider than the real one, as it is in PbTe and Bi₂Te₃.", "With spin–orbit coupling a gap in r²SCAN+rVV10 is usually too narrow, so it needn't be nearer the real one than the gap without."], "values": {"sites": {"Ba": {"Vzz_1e21_V_per_m2": 6.9, "asymmetry": 0.0, "isotope": "137Ba", "quadrupole_coupling_size_MHz": 39.4, "highest_NQR_line_MHz": 19.7}, "Bi": {"Vzz_1e21_V_per_m2": 17.6, "asymmetry": 0.0, "Vzz_axis": "along c", "isotope": "209Bi", "quadrupole_coupling_size_MHz": 180, "highest_NQR_line_MHz": 30.0}, "Cl": {"Vzz_1e21_V_per_m2": -3.13, "asymmetry": 0.0, "isotope": "35Cl", "quadrupole_coupling_size_MHz": 6.18, "highest_NQR_line_MHz": 3.09}}}, "structure": {"cell": {"a": 5.044, "c": 21.53}, "sites": [["Ba", "6c", 0, 0, 0.248], ["Bi", "3a", 0, 0, 0], ["Cl", "3b", 0, 0, 0.5]], "relaxed_in": "r²SCAN+rVV10", "starting_structure": "a calculated one, made by putting other elements into a structure from the Materials Project or the Crystallography Open Database and relaxing it with the learned potential PET-OMat"}, "ground_state": {"method": "r²SCAN+rVV10", "program": "dft", "energy_above_hull_meV_per_atom": 96, "magnetic_order": "none"}, "notes_on_the_results": {"notes": ["By Löwdin's projections, Bi's p orbital along the axis of Vzz holds 1.33 electrons, and the two across it 1.33 each on average. These counts move charge from anions to cations, so they compare only between sites with like neighbours, and to about 0.03 electron. In our tests an imbalance of under 0.2 electron followed the gradient poorly."]}, "run_times": {"this_property": ["r²SCAN+rVV10 single point with electric field gradients (4 atoms, 256 k-points, 800 eV cutoff): 39 s on 4 vCPUs (Intel Xeon).", "r²SCAN+rVV10 single point (4 atoms, 256 k-points): 6 s on 4 vCPUs (AMD EPYC).", "Together these used 3.0 vCPU-minutes."]}}